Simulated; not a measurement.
{"formula": "Yb5Pb3", "space_group": "P6_3/mcm", "property": "plasma frequency and Fermi velocity", "method": {"name": "r²SCAN", "program": "The DFT code and BoltzTraP2 26.3.1", "known_error": "In our tests on 28 metals, its plasma frequencies missed the measured ones by 13% in the median and were mostly too high, most of all in the magnets Fe and FeSn, at 1.7 and 2.6 times the measured."}, "notes": ["BoltzTraP2 interpolated the bands from 616 irreducible k-points. The sums over the Fermi surface are at 300 K, without spin–orbit coupling. The plasma frequency is Drude's, unscreened. All electrons are taken to have one mean free path λ, which isn't calculated. Correlations that make electrons heavier are left out.", "These are the figures of the magnetic order that is given, and can change much with that order.", "The remaining notes are on the crystal's structure and ground state.", "r²SCAN binds trivalent Yb too weakly, by about 0.6 eV for each Yb atom beyond its usual error, and divalent YbCl₂ by 0.4, in our tests against measurement. It also puts Yb's filled 4f levels too high, which narrows the gap of a compound of divalent Yb or closes it."], "caution": "The crystal's structure or ground state is in some doubt; see the notes after the results.", "structure": {"cell": {"a": 9.199, "c": 6.812}, "sites": [["Yb", "4d", "1/3", "2/3", 0], ["Yb", "6g", 0.2742, 0, 0.25], ["Pb", "6g", 0.6223, 0, 0.25]], "relaxed_in": "r²SCAN", "starting_structure": "a measured one from the Crystallography Open Database"}, "values": {"plasma_frequency_eV": 1.19, "rms_fermi_velocity_1e5_m_per_s": 0.89, "resistivity_times_mean_free_path_1e-16_ohm_m2": 42.0, "lowest_plasma_frequency_eV": 1.01, "highest_plasma_frequency_eV": 1.5, "resistivity_times_mean_free_path_along_best_axis_1e-16_ohm_m2": 30.8, "resistivity_times_mean_free_path_along_worst_axis_1e-16_ohm_m2": 51.5, "spin_polarisation_of_current_percent": 18}, "ground_state": {"method": "r²SCAN", "program": "dft", "energy_above_hull_meV_per_atom": 0, "magnetic_order": "ferromagnetic", "kind_of_order_is_decided_in_this_method": false}, "notes_on_the_results": {"notes": ["The plasma frequency is 1.01 eV in the ab plane and 1.50 along c, with a root mean square of 1.19.", "The resistivity times λ is 51.5 × 10⁻¹⁶ Ω m² in the ab plane and 30.8 along c, with a harmonic mean of 42.0.", "The mean plasma frequency is 0.92 eV for the majority spin and 0.77 eV for the minority spin, which add in squares. In these sums the two spins have 0.31 and 1.82 states per eV and atom, with root-mean-square velocities of 1.79 and 0.62 × 10⁵ m/s. With one relaxation time, the current's spin polarisation is 18%, in favour of the majority spin.", "The remaining notes are on the crystal's structure and ground state.", "Learned potentials relaxed some other structures of this formula and put them higher, and DFT didn't calculate them, so one may still be lower.", "The magnetic order is undecided, since the lowest states are too close to rank with confidence. DFT often gives a metal weak moments that the real one lacks, so this one's may not be real.", "Spin–orbit coupling takes the ground state's density of states at the Fermi level from 2.32 to 5.83 per eV per atom. So large a change may come from a sharp peak, and is then unreliable."]}, "run_times": {"this_property": ["r²SCAN single point with band energies, 15 runs (16 atoms, 288 k-points, spin-polarised): from 8.2 min (bands at 112 k-points) to 11 min (bands at 205 k-points) on 32 vCPUs (AMD EPYC), summing to 2.3 h.", "BoltzTraP2, band interpolation and Boltzmann transport, 5 runs (16 atoms, 118 bands): from 13 s (20 irreducible k-points) to 39 s (616 irreducible k-points) on 4 vCPUs (AMD EPYC), summing to 99 s.", "Together these used 75 vCPU-hours."]}}